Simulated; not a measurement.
{"formula": "Sr(BrO3)2", "space_group": "Cc", "property": "Pockels effect", "method": {"name": "r²SCAN perturbation theory for χ⁽²⁾, the Raman tensors, the Born charges and the vibrations at Γ, in a clamped cell at 0 K and at low optical frequency", "program": "The DFT code, with our own scripts for combining those by Veithen, Gonze and Ghosez's formula", "known_error": "The error of these figures isn't known, since our tests against measurement counted no such run."}, "notes": ["The remaining notes are on the crystal's structure and ground state.", "The gap in r²SCAN is typically 20 to 30% too narrow, by our tests."], "caution": "Some of these results are doubtful; see the notes after them.", "structure": {"cell": {"a": 7.591, "b": 11.775, "c": 7.435, "beta": 120.22}, "sites": [["Sr", "4a", 0, 0.1243, 0], ["Br", "4a", 0.0321, 0.4371, 0.9703], ["Br", "4a", 0.0914, 0.1855, 0.5447], ["O", "4a", 0.0297, 0.0815, 0.3709], ["O", "4a", 0.148, 0.1139, 0.7583], ["O", "4a", 0.1669, 0.4684, 0.4272], ["O", "4a", 0.1986, 0.3335, 0.1037], ["O", "4a", 0.3176, 0.2255, 0.5869], ["O", "4a", 0.3896, 0.1243, 0.2404]], "relaxed_in": "r²SCAN", "starting_structure": "a calculated one from the Materials Project"}, "values": {"largest_r_pm_per_V": null, "largest_n3r_pm_per_V": null, "largest_n3r_over_the_permittivity_along_the_field_pm_per_V": null}, "ground_state": {"method": "r²SCAN", "program": "dft", "energy_above_hull_meV_per_atom": 98, "magnetic_order": "none"}, "notes_on_the_results": {"notes": ["This run failed a check, so its figures are only in these notes, as calculated, and aren't given as values. A polar vibration, at 8 cm⁻¹, is too near zero to tell whether the crystal would distort, since for such a vibration a real frequency under 23 cm⁻¹ can't be told from an imaginary one. That vibration's kinetic energy is 38% O, 36% Sr and 26% Br. The polar vibrations' springs are so weak, above all that of the one at 8 cm⁻¹, that an error of 0.06 eV/Å² in the force constants could change the result by more than a quarter.", "The electrons' response keeps r²SCAN's own gap, which is about 4.9 eV on its k-mesh, though a mesh can miss the band edges. The cell is clamped, as above its acoustic resonances, so the part that a piezoelectric strain adds is left out.", "r in pm/V, with its electrons' and its ions' parts in brackets, and x along a, y along b and z normal to both: r₄₂ = +29.7 (−0.06, +29.8), r₆₂ = −13.7 (+0.24, −13.9), r₁₁ = +3.30 (+1.24, +2.06), r₁₃ = −2.28 (−0.26, −2.02), r₂₃ = +1.11 (−0.06, +1.17), r₂₁ = +0.54 (+0.23, +0.31), and the other independent entries are smaller.", "The largest coefficient for any polarisation of the light and direction of the field is 32.7 pm/V, for light polarised at θ = 50° from z and φ = 113° from x, and a field at θ = 89° from z and φ = 88° from x. The clamped permittivity along that field is 102.", "Of that coefficient, taken as positive, the electrons give −0.14 pm/V and the ions +32.9. The ions' largest part comes from the vibration at 8 cm⁻¹ (+32.8 pm/V, with its kinetic energy 38% on O, 36% on Sr and 26% on Br). With the force constants stiffer by an assumed error of 0.06 eV/Å², the largest r would be about 3.27 pm/V. With them as much softer, it could change far more.", "The electrons' refractive index n at low frequency is 1.680 for light polarised at θ = 82° from z and φ = 180° from x; 1.692 along b; 1.726 at θ = 8° from z and φ = 0° from x (x lies along a, and z is normal to a and b). A field E changes the refractive index n by −n³rE/2.", "The product n³r reaches 161 pm/V, for about the same light and field as r.", "The ratio of n³r to the clamped permittivity along the field reaches 3.89 pm/V, for light polarised at θ = 53° from z and φ = 123° from x, and a field at θ = 90° from z and φ = −168° from x. There n is 1.699, the clamped permittivity is 9.90, and r is 7.86 pm/V, of which the electrons give +0.60 pm/V and the ions +7.26. The ions' largest part comes from the vibration at 8 cm⁻¹ (+6.65 pm/V, with its kinetic energy 38% on O, 36% on Sr and 26% on Br). With the force constants stiffer by an assumed error of 0.06 eV/Å², the r in the largest n³r over the permittivity would be about 1.88 pm/V. With them as much softer, it could change far more."]}, "run_times": {"this_property": ["r²SCAN DFPT Raman tensors and χ⁽²⁾ with their ground state (18 atoms, 3×3×3 k-mesh, further k-points of its own for the field's response): 1.9 min on 16 vCPUs (Intel Xeon).", "r²SCAN DFPT Γ-point phonons, permittivity and Born charges with their ground state (18 atoms, 36 k-points, further k-points of its own for the field's response): 44 s on 16 vCPUs (AMD EPYC).", "Together these used 42 vCPU-minutes."]}}